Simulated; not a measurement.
{"material": "amorphous Zn₅₁In₃₃Mg₁₆ oxide", "family": "amorphous oxide semiconductors", "design": {"base": "Zn", "second": "Mg", "second_percent": 16, "third": "In", "third_percent": 33, "fourth": null, "fourth_percent": 0}, "nominal_atomic_percent": {"In": 15.24, "Mg": 7.39, "O": 53.81, "Zn": 23.56}, "method": "The learned potential PET-MAD-S 1.6 cooled 6 melts of about 101 atoms (starting temperature 2700 to 3200 K) at 60 to 71 K/ps, with its pressure corrected to DFT's, to 45% of their starting temperature, and then to 300 K in a few ps. r²SCAN+rVV10 then relaxed each glass's atoms and volume at 0 K. Springs kept the hot anions from pairing. So fast a quench leaves more disorder than a real glass has, and the composition may really crystallise or unmix. VASP then calculated the cells in r²SCAN+rVV10 at one k-point, without spin. A cell counts as relaxed if no force is over 0.15 eV/Å. A learned potential proposes how the ions follow a strain or a field, and directions in which it slides are pinned. That can leave one cell's modulus a fifth too high. The moduli are Voigt's averages, an upper bound. Neighbours are counted within 1.32 times the cation's usual distance to its three nearest anions, and their means are over the cations. The mean bond length averages each kind of bond's median. The formation energy is from the elements' crystals and molecules, whose runs had their own cutoff and k-meshes, with no correction. The electrons' responses are plain r²SCAN's. ε∞ is from our DFT code, by perturbation theory on a 3×3×3 mesh, with the cells as VASP had relaxed them. The ions' part of κ is VASP's, with Born charges from a finite field at one k-point. The spectrum is VASP's, of independent electrons on a 3×3×3 mesh, with the empty bands raised by HSE06's shift. Tauc's line is fitted where α is 30,000 to 200,000 per cm, and no gap is given where it ends well below the cells' lowest transitions. The index is at 633 nm, from our DFT code's ε∞, with that spectrum's dispersion.", "check_against_measurements": {"summary": "Against measurements on dense films and bulk glasses of oxides and oxynitrides, this method's mean error, and its root-mean-square error in a change, were: density 1% low and 5% (45 cases); Young's modulus 18% low and 21% (29 cases); index 1% high and 3% (34 cases); dielectric constant κ 3% low and 37% (76 cases); Tauc gap 13% low and 23% (31 cases, and 1 with no value). Over amorphous materials of all sorts, they were 1% high and 2% for 50 bond lengths, and 1% high and 13% for 53 coordination numbers. No formation energy or thermal conductivity was compared. Those cases had ε∞ from VASP's finite field at one k-point, so the index and κ with our DFT code's ε∞ haven't been compared with measurements.", "properties": {"density": {"bar": "met", "least_change_taken_as_resolved": "12%"}, "Young's modulus": {"bar": "missed, with an error in a change of 21% (23% among films), against a bar of 11% and 64% for predicting no change", "least_change_taken_as_resolved": "26%"}, "refractive index": {"bar": "missed, with an error in a change of 4.1% among films, against a bar of 3.5% and 19% for predicting no change", "least_change_taken_as_resolved": "7%"}, "dielectric constant κ": {"bar": "missed, with an error in a change of 37% (45% among films), against a bar of 15% and 90% for predicting no change", "least_change_taken_as_resolved": "57%"}, "mean bond length": {"bar": "missed, with an error in a change of 2.7% among films, against a bar of 2% and 22% for predicting no change", "least_change_taken_as_resolved": "4%"}, "mean coordination number": {"bar": "missed, with an error in a change of 13% (15% among films), against a bar of 10% and 69% for predicting no change", "least_change_taken_as_resolved": "17%"}}}, "density_g_per_cm3": {"mean": 5.654, "standard_error": 0.058, "cells": 6}, "youngs_modulus_gpa": {"mean": 100.848, "standard_error": 2.684, "cells": 6}, "refractive_index": {"mean": 2.111, "standard_error": 0.011, "cells": 4}, "static_dielectric_constant": {"mean": 13.362, "standard_error": 0.524, "cells": 4}, "mean_coordination": {"mean": 4.659, "standard_error": 0.036, "cells": 6}, "mean_bond_length_angstrom": {"mean": 2.056, "standard_error": 0.003, "cells": 6}, "formation_energy_ev_per_atom": {"mean": -1.8, "standard_error": 0.01, "cells": 6}, "reuss_lower_bound_on_youngs_modulus_gpa": 94.216, "neighbours": {"In": {"O": {"number": 5.435, "median_distance_angstrom": 2.156}}, "Mg": {"O": {"number": 4.6, "median_distance_angstrom": 2.012}}, "O": {"In": {"number": 1.538, "median_distance_angstrom": 2.156}, "Mg": {"number": 0.637, "median_distance_angstrom": 2.012}, "Zn": {"number": 1.825, "median_distance_angstrom": 1.986}}, "Zn": {"O": {"number": 4.176, "median_distance_angstrom": 1.986}}}, "notes_on_the_results": {"remarks": ["HSE06's highest filled and lowest empty levels at Γ, which may be a defect's, lie 2.17, 2.22, 2.15, 2.25 eV apart in the cells. It puts the six levels on each side of the gap 1.19 eV further apart, on average, than r²SCAN does.", "No Tauc gap is given, since the fitted line ends below the cells' lowest transitions.", "The cells' own indices are 2.138, 2.082, 2.108, 2.114, and those cells' mean density is 5.636 g/cm³."]}, "run_times": ["r²SCAN response to a field in our DFT code, 4 runs (97 to 104 atoms): 29 to 32 s each on one H100."]}